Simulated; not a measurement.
{"formula": "Hg3BeS4", "space_group": "I-42m", "property": "surface energy and band edges", "of": {"face": "(1 0 2)", "termination": "S, with Hg3BeS2 at 0.25 Å beneath it as cut"}, "method": {"name": "r²SCAN on a slab, with HSE06 for the band edges that are marked so", "program": "dft", "known_error": "In our tests on ten faces, ionisation energies were on average 0.4 eV off in HSE06 and 0.8 in r²SCAN, and up to 1.1 and 1.7 too low (MgO), and seven faces' affinities 0.3 and 0.4 eV off on average, and up to 0.9 and 1.2; the surface energy is untested."}, "notes": ["The cut breaks 6.7 Hg–S (2.56 to 2.58 Å) and 2.2 Be–S (2.13 Å) bonds per nm², for the two new faces together.", "The slab is bare and stoichiometric. A learned potential (PET-OMat) chose its cut and starting positions, from which r²SCAN relaxed it, with its middle held. A reconstruction may have been missed.", "The values leave out spin–orbit coupling."], "caution": "The crystal's structure or ground state is in some doubt; see the notes after the results.", "values": {"surface_energy_J_per_m2": 0.3, "ionisation_energy_eV": 5.98, "electron_affinity_eV": 5.18, "ionisation_energy_hse06_eV": 6.32, "electron_affinity_hse06_eV": 4.94, "gap_at_face_eV": 0.79, "tensile_surface_stress_averaged_over_directions_N_per_m": 0.1, "outer_atoms_move_out_from_slab_middle_A": {"S": 0.09}}, "structure": {"cell": {"a": 5.661, "c": 11.19}, "sites": [["Hg", "2a", 0, 0, 0], ["Hg", "4d", 0, 0.5, 0.25], ["Be", "2b", 0, 0, 0.5], ["S", "8i", 0.2164, 0.2164, 0.39]], "relaxed_in": "r²SCAN", "starting_structure": "a calculated one from the Open Quantum Materials Database", "slab": {"atoms": 72, "thickness_A": 17.9, "surface_cell": {"a": 5.66, "b": 15.92, "gamma": 90.0}}}, "ground_state": {"method": "r²SCAN", "program": "dft", "energy_above_hull_meV_per_atom": 50, "magnetic_order": "none"}, "notes_on_the_results": {"notes": ["The remaining notes are on the crystal's structure and ground state.", "Without spin–orbit coupling, a narrow gap in r²SCAN of a compound of Sb, Te, Hg or Tl can be too wide as well as too narrow."]}, "run_times": {"this_property": ["The learned potential PET-OMat, first guess at the structure, which DFT may not use (8 atoms): 10 s on 4 vCPUs (AMD EPYC).", "The learned potential PET-OMat, screening and relaxations of candidate slabs, 3 runs (at most 128 atoms): from 64 s (1 face) to 8.1 min (12 faces) on 16 vCPUs, summing to 10 min.", "r²SCAN relaxation in a fixed cell, 2 runs (cell with vacuum): 58 s (24 atoms, 16 k-points, 4 steps) and 2.9 min (48 atoms, 8 k-points, 6 steps) on 4 vCPUs (Intel Xeon 6975P-C).", "r²SCAN relaxation in a fixed cell, 4 runs (cell with vacuum): from 17 s (24 atoms, 16 k-points, 5 steps) to 97 s (72 atoms, 8 k-points, 7 steps) on 16 vCPUs (AMD EPYC), summing to 2.9 min.", "r²SCAN single point, 7 runs: from 11 s (8 atoms, 225 k-points) to 62 s (48 atoms, 10 k-points, cell with vacuum) on 4 vCPUs, summing to 3.5 min.", "r²SCAN single point, 10 runs: from 15 s (24 atoms, 25 k-points, cell with vacuum) to 4.3 min (80 atoms, 40 k-points, cell with vacuum) on 16 vCPUs (AMD EPYC), summing to 11 min.", "r²SCAN single point with band energies, 3 runs (cell with vacuum): from 36 s (32 atoms, 25 k-points, bands at 28 k-points) to 2.4 min (72 atoms, 10 k-points, bands at 18 k-points) on 16 vCPUs (AMD EPYC), summing to 3.6 min.", "r²SCAN single point with band energies, 2 runs (8 atoms, bands at 1 k-point): 6 s (75 k-points) and 11 s (5×5×5 k-mesh) on 4 vCPUs (AMD EPYC).", "HSE06 single point with band energies (8 atoms, 75 k-points, bands at 3 k-points): 21 s on 16 vCPUs (AMD EPYC).", "HSE06 single point, 3 runs (cell with vacuum): from 46 s (24 atoms, 9 k-points) to 3.0 min (48 atoms, 6 k-points) on 16 vCPUs (AMD EPYC), summing to 4.7 min.", "Together these used 9.2 vCPU-hours.", "These runs were for 4 cuts of its faces together."]}}